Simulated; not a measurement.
{"formula": "Li2BeSiO4", "space_group": "C222_1", "property": "Seebeck coefficient against doping and temperature", "of": {"carriers": "holes"}, "method": {"name": "Boltzmann equation at a constant relaxation time, on HSE06's bands with spin–orbit coupling, as our own script fitted them to its levels and r²SCAN's", "program": "The DFT code and BoltzTraP2 26.3.1", "known_error": "In our only tests with gaps over 1 eV in r²SCAN, on three oxides and TiCoSb, whose gaps reach 2.2 eV, it fell short of all 14 measured coefficients, typically by a third."}, "notes": ["BoltzTraP2 interpolated the bands from 139 k-points that symmetry leaves distinct, and misses further points near the edges by about 1 meV.", "Each mass is that of one parabolic band with as many holes and the same conductivity or Seebeck coefficient.", "The values without an axis are for grains of all orientations side by side.", "While one sign of carrier conducts, the coefficient depends on how the relaxation time changes with energy, and not on its length. The second set of values has scattering in proportion to the density of states, which in doped crystals missed measurements by more, nearly always falling short, and sometimes had the wrong sign.", "Doping only moves the Fermi level in the static crystal's bands, which is crude at 10²¹ per cm³. Phonon drag and polarons are left out, and whether the crystal can be so doped or so heated isn't calculated.", "The remaining notes are on the crystal's structure and ground state.", "A real form can lie above another if it is made at high pressure or temperature. DFT can also misrank two forms, as r²SCAN puts rutile above anatase, and hcp Co above bcc.", "The gap in r²SCAN is typically 20 to 30% too narrow, by our tests."], "caution": "Some of these results are doubtful; see the notes after them.", "structure": {"cell": {"a": 6.842, "b": 6.903, "c": 6.091}, "sites": [["Li", "4a", 0.1819, 0, 0], ["Li", "4b", 0, 0.3035, 0.25], ["Be", "4a", 0.8193, 0, 0], ["Si", "4b", 0, 0.68, 0.25], ["O", "8c", 0.0307, 0.1861, 0.5332], ["O", "8c", 0.1868, 0.466, 0.7808]], "relaxed_in": "r²SCAN", "starting_structure": "a calculated one from the Materials Project"}, "values": {"net_doping_per_cm3": [1e+18, 1e+19, 1e+20, 1e+21], "seebeck_coefficient_microvolt_per_K": {"300 K": [611, 414, 226, 111], "600 K": [756, 558, 364, 197], "900 K": [825, 627, 430, 241]}, "seebeck_coefficient_with_scattering_by_density_of_states_microvolt_per_K": {"300 K": [537, 340, 153, 10], "600 K": [646, 448, 253, 84], "900 K": [724, 525, 329, 148]}, "seebeck_coefficient_by_axis_microvolt_per_K": {"a": {"300 K": [612, 414, 227, 103], "600 K": [743, 545, 350, 179], "900 K": [805, 607, 410, 220]}, "b": {"300 K": [599, 401, 212, 86], "600 K": [728, 530, 336, 170], "900 K": [806, 608, 412, 227]}, "c": {"300 K": [618, 421, 235, 132], "600 K": [786, 588, 394, 226], "900 K": [852, 654, 456, 266]}}, "conductivity_over_relaxation_time_1e18_per_ohm_m_s": {"300 K": [0.011, 0.11, 1.1, 8.2], "600 K": [0.008, 0.08, 0.78, 6.8], "900 K": [0.0061, 0.061, 0.6, 5.6]}, "conductivity_over_relaxation_time_by_axis_1e18_per_ohm_m_s": {"a": {"300 K": [0.016, 0.16, 1.5, 12], "600 K": [0.011, 0.11, 1.1, 9.1], "900 K": [0.0078, 0.078, 0.77, 6.9]}, "b": {"300 K": [0.0069, 0.068, 0.64, 4.2], "600 K": [0.0041, 0.041, 0.4, 3.1], "900 K": [0.0028, 0.028, 0.28, 2.4]}, "c": {"300 K": [0.011, 0.1, 1.0, 8.6], "600 K": [0.0088, 0.088, 0.87, 8.2], "900 K": [0.0077, 0.077, 0.77, 7.5]}}, "fermi_level_below_the_valence_band_top_eV": {"300 K": [-0.12, -0.06, 0.01, 0.11], "600 K": [-0.31, -0.19, -0.07, 0.07], "900 K": [-0.54, -0.36, -0.18, 0.01]}, "conductivity_mass_in_electron_masses": {"300 K": [2.5, 2.5, 2.6, 3.5], "600 K": [3.5, 3.5, 3.6, 4.1], "900 K": [4.6, 4.6, 4.7, 5.0]}, "seebeck_mass_in_electron_masses": {"300 K": [2.5, 2.5, 2.6, 4.1], "600 K": [3.8, 3.8, 3.9, 4.7], "900 K": [4.3, 4.3, 4.4, 4.5]}, "highest_power_factor_over_relaxation_time_1e10_W_per_m_K2_s": {"300 K": 10, "600 K": 26, "900 K": 33}, "doping_at_that_power_factor_per_cm3": {"300 K": 1e+21, "600 K": 1e+21, "900 K": 1e+21}, "seebeck_coefficient_at_that_power_factor_microvolt_per_K": {"300 K": 111, "600 K": 197, "900 K": 241}, "gap_of_these_bands_eV": 7.69}, "ground_state": {"method": "r²SCAN", "program": "dft", "energy_above_hull_meV_per_atom": 7, "magnetic_order": "none"}, "notes_on_the_results": {"notes": ["The bands are r²SCAN's, corrected by a fit to HSE06's own levels at 60 k-points. Near the edges the fit misses a point that is left out of it by about 1 meV, on average.", "The bands have a gap of 7.69 eV, against a gap of 6.58 eV in r²SCAN with spin–orbit coupling.", "Within 0.3 eV of their top, the valence bands have maxima at Γ (one valley) and at the zone-boundary point k = (0, 1, 0.5) (one valley, 0.20 eV lower). Here k is in the reciprocal axes of the conventional cell. Valleys with a barrier of under 15 meV between them count as one.", "The highest power factor is sought among the dopings of 10¹⁷ to 10²¹ per cm³ that give the coefficient the carriers' own sign, and leave the Fermi level within 0.5 eV of the gap. At 300, 600 and 900 K it is still rising at one of those limits.", "The remaining notes are on the crystal's structure and ground state.", "The crystal lies 7 meV per atom above another structure of this formula, one from the Materials Project in space group Pc."]}, "run_times": {"this_property": ["r²SCAN+SOC single point with band energies, 4 runs (16 atoms, 72 k-points): from 5 s (bands at 12 k-points) to 11 s (bands at 83 k-points) on 16 vCPUs, summing to 34 s.", "Gaussian-process model of a hybrid's correction to the bands, 3 runs: 1 to 3 s each on 4 vCPUs (Intel Xeon), summing to 6 s.", "HSE06+SOC single point with band energies, 2 runs (16 atoms, 32 k-points, light settings): 60 s (bands at 20 k-points) and 65 s (bands at 28 k-points) on 16 vCPUs (AMD EPYC).", "BoltzTraP2, band interpolation and Boltzmann transport (16 atoms, 16 bands, 139 irreducible k-points): 6 s on 4 vCPUs (Intel Xeon).", "BoltzTraP2, band interpolation and search for valleys (16 atoms, 16 bands, 139 irreducible k-points): 2 s on 4 vCPUs (Intel Xeon).", "Together these used 43 vCPU-minutes."]}}